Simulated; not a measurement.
{"formula": "MgGa2S4", "space_group": "C2/c", "property": "the electronic and static permittivities, Born charges and optical vibrations at Γ", "method": {"name": "the dielectric response, starting from the crystal as relaxed in HSE06+D3", "program": "our DFT code", "run_in": "HSE06+D3", "by_quantity": ["birefringence: HSE06+D3, of the electrons alone, at long wavelengths; in size", "refractive index: HSE06+D3, of the electrons alone, at long wavelengths"], "in_general": "Perturbation theory gives the electronic permittivity and, except in most magnets, the Born charges. Where it can't take the ground state's functional, another stands in. Harmonic vibrations give the ions' part. Against measurements, r²SCAN's electronic permittivity was typically 5% off (HSE06's 2%), at worst 31% high or 66% low, and the top frequency 3%. Across 120 crystals, r²SCAN's static permittivity was typically 4% off below 20, and 21% above. Our DFT code gives the electrons' response and force constants. A repeat uses VASP. Our own scripts take slopes where runs give only forces or Berry phases, impose symmetry and sum rules, find the modes, and apply Gonze and Lee's formulas.", "caveats": ["Our DFT code calculated the response to a field and the vibrations at Γ by perturbation theory in HSE06+D3, for the relaxed crystal. The force constants come from a coarser k-mesh than usual, and are corrected by the change that r²SCAN shows between the two. The field's k-mesh was a little too coarse. So the response is corrected by two thirds of the change that r²SCAN shows from that mesh to a converged one, since HSE06's electronic permittivity changed by about that share in our tests.", "Those differ slightly, which adds to the error of any difference between the runs, and can by itself fail a check."]}, "structure": {"cell": {"a": 12.55, "b": 22.36, "c": 6.341, "beta": 108.76}, "sites": [["Mg", "4e", 0, 0.0432, 0.25], ["Mg", "4e", 0, 0.2162, 0.25], ["Mg", "4e", 0, 0.8706, 0.25], ["Ga", "8f", 0.1833, 0.2992, 0.8527], ["Ga", "8f", 0.2057, 0.3749, 0.3782], ["Ga", "8f", 0.2088, 0.4598, 0.8788], ["S", "8f", 0.1084, 0.0439, 0.9817], ["S", "8f", 0.1093, 0.1308, 0.4816], ["S", "8f", 0.1153, 0.3002, 0.485], ["S", "8f", 0.1269, 0.2154, 0.9943], ["S", "8f", 0.122, 0.3817, -0.0041], ["S", "8f", 0.1294, 0.4591, 0.4948]], "relaxed_in": "HSE06+D3", "starting_structure": "a calculated one from the Materials Project"}, "values": {"electronic_permittivity": 5.15, "static_permittivity": 9.1, "refractive_index": 2.269, "birefringence": 0.055, "lowest_optical_vibration_at_Γ_in_cm⁻¹": 59, "highest_vibration_at_Γ_without_the_longitudinal_shift_in_cm⁻¹": 467, "highest_vibration_at_Γ_with_the_longitudinal_shift_in_cm⁻¹": 467}, "notes_on_the_results": {"notes": ["Our DFT code calculated the response to a field and the vibrations at Γ by perturbation theory in HSE06+D3, for the relaxed crystal. The force constants come from a coarser k-mesh than usual, and are corrected by the change that r²SCAN shows between the two. The field's k-mesh was a little too coarse. So the response is corrected by two thirds of the change that r²SCAN shows from that mesh to a converged one, since HSE06's electronic permittivity changed by about that share in our tests. Uncorrected, its mean is 5.10.", "Electronic permittivity ε∞, with the ions held: 5.13 along b, and from 5.03 to 5.28 in the plane of a and c, with a mean of 5.15. Well below the gap and above the vibrations, the mean gives a refractive index of 2.269, and the birefringence is 0.055.", "Born charges in e, as means over directions, with their range over an element's sites: Mg +2.21 to +2.52, Ga +2.51 to +2.61, S −1.93 to −1.80.", "Static permittivity, with the ions free and the cell held: 9.21 along b, and from 8.66 to 9.47 in the plane of a and c, with a mean of 9.11. Of the 3.96 that the ions add to the mean, 0.35 comes from the vibration at 314 cm⁻¹ (kinetic energy 51% S, 26% Ga and 23% Mg). The lowest vibration that adds 0.1 or more is at 79 cm⁻¹ (76% S and 16% Ga), and adds 0.28. The polar vibrations' mean frequency, weighted by what each adds and taken over inverse squares, is 162 cm⁻¹. That leaves out those under 79 cm⁻¹, which together add only 0.04.", "Optical vibrations at Γ, without the longitudinal shift, run from 59 to 467 cm⁻¹, and number 123. The lowest one's kinetic energy is 71% Ga and 29% S, and the highest one's 76% S and 24% Ga. With the field that a long polar wave brings, the polar vibrations reach 462 cm⁻¹ at most, so the highest frequency is still the 467 of one that isn't polar."]}, "run_times": {"this_calculation": ["Our DFT code, HSE06+D3 DFPT Γ-point phonons with their ground state (42 atoms, 6 k-points): 18 min on 32 vCPUs (AMD EPYC).", "Our DFT code, r²SCAN DFPT Γ-point phonons with their ground state, 2 runs (42 atoms): 3.1 min (6 k-points) and 5.2 min (20 k-points) on 16 vCPUs (AMD EPYC).", "Our DFT code, HSE06 single point (42 atoms, 9 k-points): 48 s on 16 vCPUs (AMD EPYC).", "Our DFT code, HSE06 DFPT permittivity and Born charges with their ground state (42 atoms, 9 k-points): 42 min on 32 vCPUs (AMD EPYC).", "Our DFT code, r²SCAN DFPT permittivity and Born charges with their ground state (42 atoms, 9 k-points): 2.7 min on 16 vCPUs (AMD EPYC).", "Our DFT code, r²SCAN DFPT permittivity and Born charges with their ground state (42 atoms, 20 k-points, 20-point k-mesh for the density and further k-points of its own for the field's response): 75 s on 16 vCPUs (AMD EPYC).", "Together these used 35 vCPU-hours."]}}